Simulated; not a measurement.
{"formula": "LaRh3Si2", "space_group": "P6/mmm", "property": "optical response and colour of a metal", "method": {"name": "r²SCAN", "program": "dft", "known_error": "In our tests on 21 metals, its reflectance near 633 nm missed the measured one by 4 percentage points in the median, but by 19 to 28 in copper, TiN and AuAl₂, and in an earlier test by 38 in VN."}, "notes": ["The spectrum is that of independent particles, without local fields or spin–orbit coupling. The free electrons' damping isn't calculated, but taken as 0.1 eV. The transitions between bands are smeared by 0.1 eV, and their lifetimes, which would smooth peaks and dips, are left out.", "A reflectance is a flat surface's at normal incidence, and the colour is that of its mirror reflection in daylight. They and ε are means over polarisations. The film is free-standing and has that mean ε, and the sunlight is AM1.5G. The sphere is far smaller than the wavelength, and a value for a range is a mean over photon energy.", "r²SCAN misplaces the f levels of La, so the transitions from or to them are unreliable.", "The lowest plasmon is taken as the first energy at which ε₁ rises through zero with an ε₂ under 2, or under 5 if that zero is sharp. The strongest peak of energy loss can lie far higher. Over 8 eV ε₁ often grazes zero, so the plasmon can be many eV wide, and another zero could have counted. Its energy hasn't been tested against measurement.", "The remaining notes are on the crystal's structure and ground state.", "A real form can lie above another if it is made at high pressure or temperature. DFT can also misrank two forms, as r²SCAN puts rutile above anatase, and hcp Co above bcc."], "caution": "The crystal's structure or ground state is in some doubt; see the notes after the results.", "values": {"unscreened_plasma_energy_of_free_electrons_eV": 4.8, "least_unscreened_plasma_energy_over_polarisations_eV": 2.82, "polarisation_of_plasmon_and_onset": "along c", "lowest_plasmon_eV": 16.24, "interband_onset_eV": null, "reflectance_percent": {"450 nm": 43, "550 nm": 61, "633 nm": 60, "650 nm": 60}, "permittivity_at_633_nm": {"ε1": 1.6, "ε2": 15}, "interband_ε2": {"0.5 eV": 26, "0.75 eV": 35, "1 eV": 34, "1.25 eV": 28, "1.5 eV": 18, "2 eV": 15, "3 eV": 10, "5 eV": 7.3}, "colour_CIELAB": {"L*": 81, "a*": -5, "b*": 15, "C*": 16}, "sunlight_absorbed_by_an_opaque_piece_percent": 41, "daylight_through_a_10_nm_film_percent": 26, "width_of_hyperbolic_range_eV": 0.08, "absorption_of_a_small_sphere_in_water_um2_per_um3": {"400 to 700 nm": 20, "700 to 1350 nm": 4.4}, "mean_interband_ε2_from_800_to_2500_nm": 29}, "structure": {"cell": {"a": 5.625, "c": 3.635}, "sites": [["La", "1a", 0, 0, 0], ["Rh", "3g", 0.5, 0, 0.5], ["Si", "2c", "1/3", "2/3", 0]], "relaxed_in": "r²SCAN", "starting_structure": "a calculated one from the Materials Project"}, "ground_state": {"method": "r²SCAN", "program": "dft", "energy_above_hull_meV_per_atom": 44, "magnetic_order": "none"}, "notes_on_the_results": {"notes": ["The free electrons' plasma energy is 4.80 eV (2.8 across c and 7.3 along c). The plasmon is given for light polarised along c, where the crystal conducts best. That polarisation's ε₁ first rises through zero at 2.86 eV, but with an ε₂ of 7.0 that is too damped to count as a plasmon. The lowest zero that is sharp, or has little loss, is the plasmon at 16.24 eV.", "Up to 8 eV, the mean ε₂ of the transitions between bands has local peaks of 40 at 0.9 eV, 19 at 2.2 eV and 8.7 at 6.2 eV. For light polarised along c, the ε₂ of the transitions between bands is already over 1 at 0.3 eV, the lowest energy that is looked at, so no onset is given. A clear window, in which it stays under 1 just above the plasmon, is looked for only where the plasmon lies under 5 eV.", "At 633 nm, by axis, ε is 10 + 19i across c and −16 + 6.8i along c. Depending on the polarisation, it reflects 48% across c and 83% along c, a contrast of 35 points.", "The absorption of a small sphere of it in water has no strong, clear peak between 0.5 and 5 eV, but rises to 54 μm² per μm³ by 5 eV. The sphere's plasmon needs ε₁ near −3.5 and a small ε₂.", "From 0.59 eV to 0.67 eV the crystal is hyperbolic: ε₁ is negative for one polarisation and positive for another, and in both larger in size than ε₂. The loss matters least at 0.64 eV, where ε is 26 + 25i across c and −124 + 61i along c. Its lower end is set by the positive ε₁, and just beyond it ε is 22 + 22i across c. Its upper end is set by the positive ε₁, and just beyond it ε is 28 + 28i across c.", "The remaining notes are on the crystal's structure and ground state.", "The crystal lies 44 meV per atom above another structure of this formula, one from the Materials Project in space group Imma."]}, "run_times": {"this_property": ["r²SCAN single point with independent-particle optics (6 atoms, 768 k-points, 58 empty bands): 45 min on 4 vCPUs (Intel Xeon)."]}}